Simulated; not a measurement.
{"formula": "TlCaFeCl5", "space_group": "C2/c", "property": "orbital make-up of the electronic states", "method": {"name": "r²SCAN+U+rVV10 (U = 2.5 eV on Fe), with Löwdin's projections of the states", "program": "our DFT code", "known_error": "In our tests on eleven compounds of Cr to Ni, VASP's U, which acts on other orbitals than our DFT code's, gave the d states 1 to 9 points more of the valence edge, in one made the lowest empty state another band's, and moved the d states' centre up by up to 0.4 eV and the anion's p down by up to 0.6 in the five where those were compared, while another choice of orbitals often changes a share by 10 to 60% of itself."}, "notes": ["Our DFT code projects the states on free atoms' orbitals, made orthogonal by Löwdin's method, and our own script averages over energy, so counts and shares are approximate.", "A shell's centre is the mean energy of the middle 80% of its filled states, over all its element's atoms, and its marks are the means around their 10% and 90% points. Its count includes its share of the bonds, so a formally empty shell has one too.", "Energies are from the valence-band top, and states are counted down to −12 eV, or −17 for Tl 6s, Tl 6p and Cl 3p. A shell may have gaps between its marks, so its centre is a mean and needn't be a level. Weight in a distant band can pull a mark far out, and the centre too.", "The U lowers the filled states of the shell that it acts on and raises the empty ones, so these figures depend on its size.", "The shares of the highest filled and the lowest empty state are means over any states that are degenerate with them. Those within 0.3 eV can differ, since a flatter band nearby can outweigh that state.", "The rest of the states lies in shells that aren't named, such as most elements' outer s, or in no orbital, as between the atoms. Most metals' empty p shells aren't projected on, so their neighbours' counts and shares take in part of that weight.", "The empty d shell of Ca is projected on for the shares, and not for the counts.", "The d shell of Ca is wide enough to take in part of the neighbours' states, so its weight in the filled states can be too high.", "These states are calculated without spin–orbit coupling, which would split Tl 6p.", "The remaining notes are on the crystal's structure and ground state.", "In our tests on five chlorides and bromides, the gap in r²SCAN with a U was up to 1.5 eV too narrow.", "r²SCAN+U+rVV10 can choose the wrong magnetic order, or give one to a crystal that really has none."], "caution": "The crystal's structure or ground state is in some doubt; see the notes after the results.", "values": {"filled_shells": {"Tl 6s": {"electrons_per_atom": 2.0, "centre_eV": -3.36, "lower_mark_eV": -4.9, "upper_mark_eV": -0.9}, "Tl 6p": {"electrons_per_atom": 0.7, "centre_eV": null, "lower_mark_eV": null, "upper_mark_eV": -2.0}, "Fe 3d": {"electrons_per_atom": 6.2, "centre_eV": -3.61, "lower_mark_eV": -5.3, "upper_mark_eV": -0.5}, "Cl 3p": {"electrons_per_atom": 5.6, "centre_eV": -2.48, "lower_mark_eV": -4.1, "upper_mark_eV": -1.4}}, "shares_within_0.3_eV_of_the_valence_band_top_percent": {"Fe 3d": 77, "Cl 3p": 20, "Tl 6s": 1, "Ca 3d": 1, "the rest": 1}, "shares_within_0.3_eV_of_the_conduction_band_bottom_percent": {"Fe 3d": 90, "Cl 3p": 4, "Tl 6p": 2, "Ca 3d": 1, "the rest": 3}, "shares_of_the_highest_filled_state_percent": {"Fe 3d": 70, "Cl 3p": 24, "Tl 6s": 3, "Ca 3d": 1, "the rest": 1}, "shares_of_the_lowest_empty_state_percent": {"Fe 3d": 90, "Cl 3p": 3, "Tl 6p": 3, "Ca 3d": 1, "the rest": 3}}, "structure": {"cell": {"a": 8.68, "b": 11.884, "c": 9.567, "beta": 111.66}, "sites": [["Tl", "4e", 0, 0.3455, 0.25], ["Ca", "4a", 0, 0, 0], ["Fe", "4e", 0, 0.6799, 0.25], ["Cl", "4e", 0, 0.0904, 0.25], ["Cl", "8f", 0.1187, 0.2089, 0.6166], ["Cl", "8f", 0.1783, 0.4288, 0.9464]], "relaxed_in": "r²SCAN+U+rVV10 (U = 2.5 eV on Fe)", "starting_structure": "a calculated one from the Alexandria database"}, "ground_state": {"method": "r²SCAN+U+rVV10", "program": "our DFT code", "energy_above_hull_meV_per_atom": 65, "magnetic_order": "antiferromagnetic", "kind_of_order_is_decided_in_this_method": false}, "notes_on_the_results": {"notes": ["Part of Tl 6p lies far down, among the s bands, which pull its lower mark down to −14.9 eV, and can pull its centre too, which comes out at −5.31 eV, so neither is given as a value.", "The remaining notes are on the crystal's structure and ground state.", "The magnetic order is undecided, since the lowest states are too close to rank with confidence.", "The gap depends on the order: in r²SCAN+U+rVV10 and on the same k-points, another state, with a net moment of 4.0 μB per formula unit, has a gap that is 0.08 eV narrower.", "The electrons with a U may settle in several states, and this is the lowest that a search found in this cell."]}, "run_times": {"this_property": ["Our DFT code, r²SCAN+U+rVV10 single point with density of states, 2 runs (16 atoms, 48 k-points, 567-point k-mesh for the density of states, spin-polarised): 4.5 min each on 16 vCPUs (Intel Xeon).", "Of these, the runs added for the analysis of the shells (methods run: r²SCAN+U+rVV10) used 73 vCPU-minutes.", "Of these, the runs added for the analysis of the band edges (methods run: r²SCAN+U+rVV10) used 71 vCPU-minutes.", "A calculation may also rest on runs that weren't added for it."]}}